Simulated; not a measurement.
{"property": "formation energy and charge levels of a defect in a 2D semiconductor or insulator", "host": "monolayer ZrSe₂ (1T)", "formula": "ZrSe2", "defect": "an adatom of Cu", "symbol": "Cu_ad", "series": ["Adatoms on monolayer ZrSe₂, with what is put in changing", "Monolayers with Cu as an adatom, with the host changing"], "method": "Plane-wave PAW DFT in our DFT code, on a free-standing monolayer that repeats only in its plane, with no symmetry and no vibrations. r²SCAN+rVV10 made 86 rough relaxations in a cell of 36 sites at one k-point, from different sites, remade bonds, random moves and net spins, and from the lowest neutral shapes among 120 relaxations in a learned potential. The search had no starts from the learned potential PET-MAD. In 3,051 other cases its starts gave a neutral form over 0.1 eV (4% of a typical gap) below the other first starts' in 1.0%, and such a form of another defect in 2.4%. That test covered only neutral states. r²SCAN+rVV10 relaxed the lowest few at each charge in the main cell of 108 sites at Γ, and HSE06, which has no dispersion here, relaxed the lowest few of those, and each charge's shape at the next. r²SCAN+rVV10 also tried HSE06's lowest. rev-vdW-DF2 relaxed only r²SCAN+rVV10's lowest, or failing that HSE06's. Each of these three functionals has its own lattice, which is held. Forces were brought under 0.025 eV/Å. The charges from −2 to +2 were tried. The screened hybrid is a single point on HSE06's structure. It is r²SCAN with a share of exact exchange that follows the sheet's calculated screening, from 7% at short range to 100% at long range. Spin–orbit coupling is only in the values that name it, which are single points with any moment along the normal. Each listed charge's lowest state in the main cell was tested by our DFT code's search for lower electronic states. A charged cell is corrected to a lone defect by our own form of the dielectric-slab correction (after Komsa and others, Phys. Rev. X 4, 031044), with r²SCAN+rVV10's static polarisabilities and the far atoms' potentials.", "lab_check_and_known_error": "This kind missed its lab check for levels, sites and ionisation energies, and passed it for the type of doping. The levels were measured by tunnelling in Mo and W dichalcogenides on substrates, while these sheets are free, and are themselves uncertain by 0.1 to 0.35 eV. With spin–orbit shifts added, HSE06's one-electron levels missed 21 measured depths by 0.30 eV on average (14% of the gap, against a mark of 10%), mostly by being shallower, and ordered 87% of clearly different pairs rightly. Its charge transition levels missed 12 by 0.29 eV (15%), the screened hybrid's by 0.27 (14%), and both ordered only 55% rightly. HSE06 had the measured type of doping in 24 of 26 cases, and the site, shape or spin in 10 of 14, some of them measured on thicker crystals, and two hosts' ionisation energies missed by 3% on average. Before doubtful measurements were set aside those were 25 of 29, 10 of 15 and, for three hosts, 6%. No formation energy was checked against a measurement. In r²SCAN+rVV10, and mostly in Mo and W dichalcogenides, a cell about twice as large moved formation energies and levels by 0.02 eV on average (under 1% of the mean energy or gap), though a shallow carrier's can move by 0.2. In that functional VASP repeated 49 formation energies to 0.02 eV on average (0.7% of their mean size), and 99 levels to under 0.01 eV (0.3% of the gap). In 59 cases from across this kind, a search with three times the starts found an HSE06 state that was over 0.1 eV lower (4% of a typical gap) at 10 of 195 charges, by up to 0.85 eV, though at none in a Mo or W dichalcogenide.", "definitions": "A defect counts as named while its guests stay near their sites and no other atom leaves its own by most of a bond. Other defects of the same atoms, such as swaps, weren't searched in full. Charge transition levels are thermodynamic, between the lowest shapes and spins found at each charge, and include the weakly screened energy of charging a sheet in vacuum. Of the band gaps, only the screened hybrid's and G₀W₀'s have that energy too, so a level just beyond another method's edge (a negative depth) can be inside a free sheet's gap. The screened hybrid's depths can be a few tenths of an eV too large, as its gap is mostly wider than G₀W₀'s and lacks spin–orbit coupling. A substrate or a dielectric would narrow the gap, and make donors and acceptors shallower. A carrier spreads over the cell if its mean weight on the outer half of the atoms is over 60% of that on all. A charge that is only such a carrier isn't counted, and a method that doesn't hold a charge has no value for its levels. A defect that is positive at mid-gap acts as a donor, and one that is negative as an acceptor, while a neutral one may still be a deep trap. There two charges are given where a level lies within 0.1 eV, and a neutral defect's spread carrier counts as given up. The screening length is 2π times the in-plane polarisability. One-electron levels are Kohn–Sham eigenvalues above that method's valence band, aligned by the far atoms with no charge correction. They're among the ten bands on either side of the last filled one, less those that spread over the cell. Without spin or spin–orbit coupling each holds two electrons. HSE06's solid reservoirs have r²SCAN+rVV10's cells, which are scaled to its own minimum unless they hold layers, chains or molecules. In a limit that is rich in one of the host's elements, the monolayer sets the other's, and no further compound is considered. A method in which the monolayer is unstable against its elements has no such limits. Heights count from the bent sheet, and nearest atoms are in Å from the defect's middle, with z along the normal. Moments are Hirshfeld's. A small v is a vacancy.", "notes": ["At the charge +2, r²SCAN+rVV10 didn't hold a further hole at the defect.", "At the charge -2, r²SCAN+rVV10 didn't hold a further electron at the defect."], "host_values": {"lattice_constants_Å": {"HSE06": [3.792], "r²SCAN+rVV10": [3.793], "rev-vdW-DF2": [3.777]}, "bonds_in_HSE06_Å": {"Zr–Se": [2.69]}, "band_gap_eV": {"HSE06": 1.21, "screened hybrid": 1.82, "r²SCAN+rVV10": 0.84, "rev-vdW-DF2": 0.46, "r²SCAN+rVV10 with spin–orbit coupling": 0.69, "G₀W₀ from r²SCAN, on HSE06's structure": 1.74}, "valence_band_from_the_vacuum_eV": {"HSE06": -6.18, "screened hybrid": -6.5, "r²SCAN+rVV10": -5.99, "rev-vdW-DF2": -5.76, "r²SCAN+rVV10 with spin–orbit coupling": -5.83}, "static_screening_length_in_r²SCAN+rVV10_Å": 169.1, "carriers_trapped_by_the_perfect_sheet": {"about": "In the same cells and methods, the sheet with no defect was searched for a pair of holes or of electrons that traps itself, from joined atoms and broken bonds, and in HSE06 for a single carrier, from a few distortions. A positive depth means that they are lower trapped than in the band, and a negative one that the state is metastable. No barrier to trapping was calculated, and none of this was checked against a measurement.", "states": [{"carriers": "two holes", "structure_in_HSE06": "Of the host's atoms, these have drawn together: Se–Se from 3.79 to 2.39 Å. Of the host's atoms, these have drawn apart: Se–Zr from 2.69 to 3.69 Å (×2). The sheet bends by 0.3 Å across the cell.", "transition": "(+2/0)", "above_the_valence_band_eV": {"HSE06": -0.48, "screened hybrid": -0.25, "r²SCAN+rVV10": -0.73}}]}, "formation_energy_eV_per_formula_unit": {"HSE06": -4.71, "r²SCAN+rVV10": -4.49, "rev-vdW-DF2": -3.9}}, "formation_energy_when_neutral_eV": {"caution": "Some of these results are doubtful; see the notes after them.", "from fcc Cu": {"HSE06": 0.69, "r²SCAN+rVV10": 0.86, "rev-vdW-DF2": 0.67}, "notes_on_the_results": {"caution": ["A carrier spreads over the cell, so this value depends on the cell's size. In r²SCAN+rVV10 it moves by +0.07 eV from Γ to the zone's boundary."]}}, "energy_released_as_the_free_neutral_atom_joins_the_sheet_eV": {"HSE06": 2.39, "r²SCAN+rVV10": 3.28, "rev-vdW-DF2": 2.92}, "charge_with_the_Fermi_level_at_mid_gap": {"HSE06": "+1", "screened hybrid": "+1", "r²SCAN+rVV10": "+1", "rev-vdW-DF2": "+1"}, "charges_stable_within_the_gap": {"HSE06": [1, 0], "screened hybrid": [1, 0, -1]}, "charge_transition_levels": [{"transition": "(+1/0)", "caution": "Some of these results are doubtful; see the notes after them.", "from_the_vacuum_eV": {"HSE06": -5.2, "screened hybrid": -5.24, "r²SCAN+rVV10": -5.35, "rev-vdW-DF2": -5.49, "r²SCAN+rVV10 with spin–orbit coupling": -5.35}, "above_the_valence_band_eV": {"HSE06": 0.97, "screened hybrid": 1.25, "r²SCAN+rVV10": 0.64, "rev-vdW-DF2": 0.27, "r²SCAN+rVV10 with spin–orbit coupling": 0.49}, "below_the_conduction_band_eV": {"HSE06": 0.23, "screened hybrid": 0.57, "r²SCAN+rVV10": 0.2, "rev-vdW-DF2": 0.19, "r²SCAN+rVV10 with spin–orbit coupling": 0.2}, "notes_on_the_results": {"caution": ["A carrier spreads over the cell, so this is a shallow, band-like level whose depth is mostly set by the cell's size, above all in the screened hybrid. In r²SCAN+rVV10 it moves by +0.07 eV from Γ to the zone's boundary."]}}, {"transition": "(0/-1)", "caution": "Some of these results are doubtful; see the notes after them.", "from_the_vacuum_eV": {"HSE06": -4.92, "screened hybrid": -4.96}, "above_the_valence_band_eV": {"HSE06": 1.26, "screened hybrid": 1.54}, "below_the_conduction_band_eV": {"HSE06": -0.05, "screened hybrid": 0.29}, "notes_on_the_results": {"caution": ["A carrier spreads over the cell at one of the two charges, so this value depends on the cell's size."]}}], "agreement_of_the_methods": "HSE06, r²SCAN+rVV10 and rev-vdW-DF2 agree on the sign of the formation energy from the elements, and span 0.19 eV, or 22% of the largest. HSE06, screened hybrid, r²SCAN+rVV10 and rev-vdW-DF2 agree on its charge at mid-gap. From the vacuum, the 4 functionals' (+1/0) levels span 0.29 eV, or 24% of HSE06's gap. From the vacuum, the 2 functionals' (0/-1) levels span 0.04 eV, or 3% of HSE06's gap.", "states": [{"charge": 1, "method": "HSE06", "net_spin_μB": 0, "structure": "One Cu lies 0.47 Å beyond the sheet's outer plane of atoms, in line with a site of Se on the sheet's far side along the normal, with 3 Se at 2.33 Å and 3 Zr at 3.01 Å.", "Bader_charges_e": ["Cu +0.34"], "one_electron_levels_in_the_gap_eV": {"HSE06": [], "r²SCAN+rVV10 with spin–orbit coupling": []}, "charge_correction_eV": 0.44, "nearest_atoms": ["Cu 0.00 0.00 2.08", "Se 1.99 1.15 1.67", "Se 0.00 -2.30 1.67", "Se -1.99 1.15 1.67", "Zr 1.94 -1.12 0.07", "Zr 0.00 2.24 0.07", "Zr -1.94 -1.12 0.06", "Se 0.00 0.00 -1.43"]}, {"charge": 0, "method": "HSE06", "net_spin_μB": 1, "structure": "One Cu lies 0.41 Å beyond the sheet's outer plane of atoms, in line with a site of Se on the sheet's far side along the normal, with 3 Se at 2.33 Å and 3 Zr at 2.97 Å.", "largest_moments_μB": ["Zr 0.05", "Zr 0.05", "Zr 0.05"], "Bader_charges_e": ["Cu +0.30"], "electrons_spread_over_the_cell": 1, "one_electron_levels_in_the_gap_eV": {"HSE06": [], "r²SCAN+rVV10 with spin–orbit coupling": []}, "nearest_atoms": ["Cu 0.00 0.00 2.03", "Se 2.00 1.15 1.69", "Se 0.00 -2.31 1.69", "Se -2.00 1.15 1.69", "Zr 1.93 -1.12 0.07", "Zr 0.00 2.23 0.07", "Zr -1.93 -1.12 0.07", "Se 0.00 0.00 -1.45"]}, {"charge": -1, "method": "HSE06", "net_spin_μB": 0, "structure": "One Cu lies 0.33 Å beyond the sheet's outer plane of atoms, in line with a site of Se on the sheet's far side along the normal, with 3 Se at 2.33 Å and 3 Zr at 2.91 Å.", "Bader_charges_e": ["Cu +0.24"], "one_electron_levels_in_the_gap_eV": {"HSE06": ["1.03: filled, 62% on Zr, 36% on Se"]}, "charge_correction_eV": 0.36, "nearest_atoms": ["Cu 0.00 0.00 1.96", "Se 2.01 1.16 1.71", "Se 0.00 -2.32 1.71", "Se -2.01 1.16 1.71", "Zr 1.92 -1.11 0.07", "Zr 0.00 2.21 0.06", "Zr -1.92 -1.11 0.06", "Se 0.00 0.00 -1.49"]}], "lowest_neutral_shapes_of_the_search": [{"method": "r²SCAN+rVV10, roughly, in the small cell", "above_the_lowest_eV": 0.0, "net_spin_μB": 1, "structure": "One Cu lies 0.27 Å beyond the sheet's outer plane of atoms, in line with a site of Se on the sheet's far side along the normal, with 3 Se at 2.31 Å and 3 Zr at 2.88 (×2) and 2.90 Å."}, {"method": "r²SCAN+rVV10, roughly, in the small cell", "above_the_lowest_eV": 0.45, "net_spin_μB": 1, "structure": "One Cu lies 0.84 Å beyond the sheet's outer plane of atoms, in line with a site of Zr along the normal, with 3 Se at 2.36 Å and 1 Zr at 2.64 Å."}], "run_times": ["r²SCAN+rVV10 single point in our DFT code (36 atoms): 15 s on 4 vCPUs (AMD EPYC).", "r²SCAN+rVV10 rough relaxations of the search, up to eight in turn, in our DFT code, 15 runs (37 atoms): 71 to 2,656 s each on 4 vCPUs (AMD EPYC 9755).", "relaxations with a learned potential, and not DFT (37 atoms): 2 s on one shared H100.", "r²SCAN+rVV10 single point in our DFT code, 4 runs (108 to 109 atoms): 42 to 216 s each on 16 vCPUs (AMD EPYC, AMD EPYC 9755).", "r²SCAN+rVV10 relaxation in our DFT code, 11 runs (109 atoms): 182 to 452 s each on 16 vCPUs (AMD EPYC 9755).", "HSE06 single point in our DFT code (108 atoms): 16 s on one H200.", "HSE06 relaxation in our DFT code, 4 runs (109 atoms): 13 to 31 s each on one H100.", "HSE06 search for a lower electronic state in our DFT code, 3 runs (109 atoms): 44 to 281 s each on one H100.", "r²SCAN+rVV10 search for a lower electronic state in our DFT code, 2 runs (109 atoms): 428 to 579 s each on 16 vCPUs (AMD EPYC 9755, Intel Xeon 6975P-C).", "screened hybrid single point in our DFT code (108 atoms): 32 s on one H200.", "screened hybrid single point with a search for a lower electronic state in our DFT code, 3 runs (109 atoms): 52 to 159 s each on one H100.", "rev-vdW-DF2 single point in our DFT code (108 atoms): 57 s on 16 vCPUs (AMD EPYC).", "rev-vdW-DF2 relaxation with a search for a lower electronic state in our DFT code, 3 runs (109 atoms): 142 to 383 s each on 16 vCPUs (AMD EPYC 9755, Intel Xeon 6975P-C).", "r²SCAN+rVV10 spin–orbit single point in our DFT code (108 atoms): 15 s on one H200.", "r²SCAN+rVV10 spin–orbit single point with a search for a lower electronic state in our DFT code, 2 runs (109 atoms): 25 to 43 s each on one H100."]}